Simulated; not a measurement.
{"formula": "Li3Cu4SnO8", "space_group": "C2/m", "property": "plasma frequency and Fermi velocity", "method": {"name": "r²SCAN", "program": "The DFT code and BoltzTraP2 26.3.1", "known_error": "In our tests on 28 metals, its plasma frequencies missed the measured ones by 13% in the median and were mostly too high, most of all in the magnets Fe and FeSn, at 1.7 and 2.6 times the measured."}, "notes": ["BoltzTraP2 interpolated the bands from 1378 irreducible k-points. The sums over the Fermi surface are at 300 K, without spin–orbit coupling. The plasma frequency is Drude's, unscreened. All electrons are taken to have one mean free path λ, which isn't calculated. Correlations that make electrons heavier are left out.", "These are the figures of the magnetic order that is given, and can change much with that order.", "The remaining notes are on the crystal's structure and ground state.", "Without a U, r²SCAN can turn an insulating oxide or halide with moments into a metal.", "r²SCAN can give a metal moments that are too large, or that the real one lacks, and can choose the wrong order."], "caution": "Some of these results are doubtful; see the notes after them.", "structure": {"cell": {"a": 10.945, "b": 5.725, "c": 5.731, "beta": 120.13}, "sites": [["Li", "2a", 0, 0, 0], ["Li", "4f", 0.25, 0.25, 0.5], ["Cu", "2b", 0, 0.5, 0], ["Cu", "2c", 0, 0, 0.5], ["Cu", "4e", 0.25, 0.25, 0], ["Sn", "2d", 0, 0.5, 0.5], ["O", "4i", 0.2025, 0, 0.7374], ["O", "4i", 0.28, 0, 0.2507], ["O", "8j", 0.0257, 0.2639, 0.2588]], "relaxed_in": "r²SCAN", "starting_structure": "a calculated one from the Materials Project"}, "values": {"plasma_frequency_eV": 2.08, "rms_fermi_velocity_1e5_m_per_s": 3.84, "resistivity_times_mean_free_path_1e-16_ohm_m2": 46.3, "lowest_plasma_frequency_eV": 0.09, "highest_plasma_frequency_eV": 2.82, "resistivity_times_mean_free_path_along_best_axis_1e-16_ohm_m2": 22.5, "resistivity_times_mean_free_path_along_worst_axis_1e-16_ohm_m2": null}, "ground_state": {"method": "r²SCAN", "program": "dft", "energy_above_hull_meV_per_atom": 53, "magnetic_order": "antiferromagnetic", "kind_of_order_is_decided_in_this_method": false}, "notes_on_the_results": {"notes": ["The plasma frequency is 2.82 eV along b, 2.24 along c and 0.09 normal to the bc plane, with a root mean square of 2.08. On their own k-mesh, these sums have 0.11 states per eV and atom at the Fermi level.", "The resistivity times λ is 22.5 × 10⁻¹⁶ Ω m² along b, 49.0 along c and 17000 normal to the bc plane, with a harmonic mean of 46.3. A product of over 999 isn't given as a value, since it is only rough, and the k-mesh's noise can make it far too low.", "A plasma frequency under 0.2 eV may be mostly the k-mesh's noise.", "The remaining notes are on the crystal's structure and ground state.", "The magnetic order is undecided, since the lowest states are too close to rank with confidence.", "In its magnetic order, a distortion shifts atoms by up to 0.01 Å, which is averaged out in the structure that is given."]}, "run_times": {"this_property": ["r²SCAN single point with band energies, 12 runs (32 atoms, 288 k-points, spin-polarised): from 2.1 min (bands at 276 k-points) to 7.2 min (bands at 246 k-points) on 16 vCPUs, summing to 54 min.", "BoltzTraP2, band interpolation and Boltzmann transport, 4 runs (32 atoms, 8 bands): from 3 s (185 irreducible k-points) to 10 s (1,378 irreducible k-points) on 4 vCPUs (AMD EPYC), summing to 21 s.", "Together these used 14 vCPU-hours."]}}